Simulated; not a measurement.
{"formula": "YAc3O6", "space_group": "R-3", "property": "orbital make-up of the electronic states", "method": {"name": "r²SCAN, with Löwdin's projections of the states", "program": "our DFT code", "known_error": "In our tests on 61 crystals, our DFT code and VASP agreed within 0.05 eV on a centre and 1 point on a share nine times in ten, but another choice of orbitals often changes a share by 10 to 60% of itself, and typically moves a centre by 0.1 eV, or by 0.3 for an early metal's d and 0.7 for a metal's p."}, "notes": ["Our DFT code projects the states on free atoms' orbitals, made orthogonal by Löwdin's method, and our own script averages over energy, so counts and shares are approximate.", "A shell's centre is the mean energy of the middle 80% of its filled states, over all its element's atoms, and its marks are the means around their 10% and 90% points. Its count includes its share of the bonds, so a formally empty shell has one too.", "What a shell has below the lowest energy that is counted, as in the 2s bands of N, O and F, is left out, so its count can be short.", "Energies are from the valence-band top, and states are counted down to −12 eV. A shell may have gaps between its marks, so its centre is a mean and needn't be a level. Weight in a distant band can pull a mark far out, and the centre too.", "The shares of the highest filled and the lowest empty state are means over any states that are degenerate with them. Those within 0.3 eV can differ, since a flatter band nearby can outweigh that state.", "The d shells of Y and Ac are wide enough to take in part of the neighbours' states, so their weight in the filled states can be too high.", "The f shell of Ac is empty in the free atom, so its count is mixed in from other states, and its weight in the filled states depends much on the projection.", "r²SCAN puts the empty f levels of Ac too low, so their share of the lowest empty states can be too high.", "The values leave out spin–orbit coupling.", "The remaining notes are on the crystal's structure and ground state.", "The gap in r²SCAN is typically 20 to 30% too narrow, by our tests."], "caution": "Some of these results are doubtful; see the notes after them.", "structure": {"cell": {"a": 10.468, "c": 12.052}, "sites": [["Y", "3a", 0, 0, 0], ["Y", "3b", 0, 0, 0.5], ["Ac", "18f", 0.0392, 0.2663, 0.207], ["O", "18f", 0.0267, 0.1821, 0.8812], ["O", "18f", 0.0309, 0.2081, 0.4069]], "relaxed_in": "r²SCAN", "starting_structure": "a calculated one from the Alexandria database"}, "values": {"filled_shells": {"Y 4d": {"electrons_per_atom": 1.2, "centre_eV": -1.7, "lower_mark_eV": -2.4, "upper_mark_eV": -0.8}, "Ac 6d": {"electrons_per_atom": 1.1, "centre_eV": -1.64, "lower_mark_eV": -2.9, "upper_mark_eV": -0.7}, "Ac 5f": {"electrons_per_atom": 0.4, "centre_eV": -1.15, "lower_mark_eV": -4.0, "upper_mark_eV": -0.3}, "O 2p": {"electrons_per_atom": 4.8, "centre_eV": -1.2, "lower_mark_eV": -2.2, "upper_mark_eV": -0.3}}, "shares_within_0.3_eV_of_the_valence_band_top_percent": {"O 2p": 87, "Ac 5f": 4, "Ac 6d": 2, "Y 4d": 1, "the rest": 7}, "shares_within_0.3_eV_of_the_conduction_band_bottom_percent": {"Ac 5f": 12, "O 2p": 4, "Y 4d": 3, "Ac 6d": 3, "the rest": 78}, "shares_of_the_highest_filled_state_percent": {"O 2p": 87, "Ac 5f": 3, "Ac 6d": 1, "the rest": 8}, "shares_of_the_lowest_empty_state_percent": {"Ac 5f": 12, "Y 4d": 3, "O 2p": 2, "Ac 6d": 2, "the rest": 81}}, "ground_state": {"method": "r²SCAN", "program": "our DFT code", "energy_above_hull_meV_per_atom": 23, "magnetic_order": "none"}, "notes_on_the_results": {"notes": ["The rest of the states lies in shells that aren't named, such as most elements' outer s, or in no orbital, as between the atoms. At the conduction-band bottom it is so large that the named shells are a poor description. Most metals' empty p shells aren't projected on, so their neighbours' counts and shares take in part of that weight.", "The remaining notes are on the crystal's structure and ground state.", "Learned potentials relaxed some other structures of this formula and put them higher, and DFT didn't calculate them, so one may still be lower."]}, "run_times": {"this_property": ["Our DFT code, r²SCAN single point with density of states (20 atoms, 4×4×4 k-mesh, 8×8×8 k-mesh for the density of states): 72 s on 16 vCPUs (Intel Xeon)."]}}